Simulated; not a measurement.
{"formula": "Li4Am(BO3)2", "space_group": "P4_2/mnm", "property": "magnetic ordering temperature, exchange couplings and magnons", "method": {"name": "r²SCAN fit to collinear orders' energies, with a classical Monte Carlo", "program": "The DFT code and UppASD 6.0.2", "known_error": "Our tests had too few crystals with such spins to give its error."}, "notes": ["These values belong to the calculated collinear order, which may well not be the real one, and another order would have others.", "The couplings are from the energies of collinear orders, with the relaxed crystal held. 7 runs were made, in cells of up to 52 atoms. The k-meshes have 40 to 84 points.", "The Curie–Weiss temperature is much rougher than an ordering temperature, and can have the wrong sign where couplings compete.", "With the same couplings, quantum spins S would have mean-field and Curie–Weiss temperatures (S + 1)/S times as large as these classical ones.", "The remaining notes are on the crystal's structure and ground state.", "Nearly all the compounds of Am from which the hull is built are copies of like elements' compounds, so a missing competing phase is likelier than usual.", "A partly filled 5f shell has several states in r²SCAN, and a calculation can end in one that is up to 0.1 eV per atom above the lowest, with another gap and another ranking of the magnetic orders. In our tests against measurement, r²SCAN bound trivalent americium too weakly, by about 0.8 eV for each Am atom, and tetravalent by 0.4. So it can make americium divalent where it really isn't.", "The ground state's moments on americium are the spins alone, without the orbital moments that spin–orbit coupling brings. In trivalent americium, the usual kind, the orbital moment cancels the spin, so americium may really have no moment.", "r²SCAN puts the filled 5f levels of americium too high and the empty ones too low, so the real gap may be much wider than r²SCAN's, as it was by 1.5 to 2 eV in our tests of three dioxides.", "With spin–orbit coupling a gap in r²SCAN is usually too narrow, so it needn't be nearer the real one than the gap without.", "r²SCAN can choose the wrong magnetic order, or give one to a crystal that really has none."], "caution": "Some of these results are doubtful; see the notes after them.", "values": {"curie_temperature_K": null}, "structure": {"cell": {"a": 9.026, "c": 3.384}, "sites": [["Li", "8i", 0.1925, 0.4974, 0], ["Am", "2a", 0, 0, 0], ["B", "4f", 0.2481, 0.2481, 0], ["O", "4f", 0.3564, 0.3564, 0], ["O", "8i", 0.1014, 0.2911, 0]], "relaxed_in": "r²SCAN", "starting_structure": "a guess, made by putting other elements into another crystal's structure, with its cell estimated from like compounds, by learned potentials and a fit to DFT's volumes"}, "ground_state": {"method": "r²SCAN", "program": "dft", "energy_above_hull_meV_per_atom": 30, "magnetic_order": "ferromagnetic", "kind_of_order_is_decided_in_this_method": false}, "notes_on_the_results": {"notes": ["Because of the f moments of Am, none of the figures below is given as a value.", "They are fitted to E = −Σ J e·e over pairs of unit vectors, so a positive J favours parallel spins. There are 2 couplings, out to 6.6 Å, which take in those of longer bonds. Of the couplings, 1 is too small to tell from none, and taken as none. The model lacks a coupling between spins two steps apart along a row of neighbours, at 6.8 Å, which no order in a merely doubled cell can show. The fit misses the energies by 0.91 meV per spin, where those energies span 150 meV per spin. The spins are Am 7.0 μB, by the orders' net moments. Spin–orbit coupling is left out, and the functional describes the f moments of Am badly, so what follows may be far from the truth.", "The chief couplings in meV, each with the first atom's number of such neighbours: Am–Am +74.9 (2 at 3.38 Å).", "All of one atom's couplings add up to: Am +150 meV.", "In the model this order is stable against every small turn, so no spiral, canting or other order lies lower. But the coupling that the model lacks, two steps along a row, can turn such an order into a spiral, and usually lowers the ordering temperature. So a spiral isn't ruled out for the crystal.", "In a classical Monte Carlo (UppASD) it orders at 13 K, against 580 K in mean field. Its couplings of over a twentieth of the strongest join the spins only into chains. The Monte Carlo's figure then rests on what little holds the order together, and on the shape of the sample that was simulated, so it isn't given as a value. Whether and where the real crystal orders would also depend on quantum fluctuations and on the anisotropy, which is left out. The Curie–Weiss temperature is +580 K for these classical spins.", "Magnons, by UppASD's linear spin-wave theory without anisotropy: their band is 86 meV wide, and some spins twist almost freely, at least in one direction, so no stiffness is given for the long waves.", "The remaining notes are on the crystal's structure and ground state.", "The crystal's relaxation began in space group Pnnm with 26 atoms in the primitive cell, and ended within 0.03 Å of the higher symmetry of space group P4_2/mnm.", "The magnetic order is undecided, since the lowest states are too close to rank with confidence."]}, "run_times": {"this_property": ["r²SCAN single point, 7 runs (spin-polarised): from 16 s (26 atoms, 84 k-points) to 2.7 min (52 atoms, 54 k-points) on 16 vCPUs, summing to 9.2 min.", "UppASD, classical Heisenberg Monte Carlo temperature scan with the model's ground state and spin waves (2 spins and 2 couplings per cell, supercells of some thousands of spins): 35 s on 16 vCPUs (AMD EPYC).", "Together these used 2.6 vCPU-hours."]}}